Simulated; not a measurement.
{"formula": "Ca3CuSi3", "space_group": "C2/m", "property": "Bader charges", "method": {"name": "r²SCAN, with Bader's analysis of the density", "program": "our DFT code", "known_error": "In our tests on over 100 crystals, our DFT code's and VASP's mean charges of an element differed by 0.01 e in the median, and by about 0.3 e at most, in perchlorates, where our DFT code's match a calculation with all the electrons."}, "notes": ["Sites are numbered by element in the order of the structure's list, and are given only where an element's atoms differ by 0.05 e or more.", "A Bader charge is not an oxidation state: in a salt it's usually smaller, and in an alloy it also counts how the atoms share the space.", "Our own script averages the atoms' charges, and gives any maximum of the density on a bond between two like atoms of a non-metal or metalloid to those atoms.", "Electrons between the atoms, as in an electride, count as an atom's unless the density has a maximum there."], "structure": {"cell": {"a": 10.476, "b": 4.376, "c": 14.028, "beta": 111.49}, "sites": [["Ca", "4i", 0.0448, 0, 0.3832], ["Ca", "4i", 0.1007, 0, 0.9212], ["Ca", "4i", 0.2523, 0, 0.2299], ["Cu", "4i", 0.246, 0, 0.6027], ["Si", "4i", 0.3742, 0, 0.4594], ["Si", "4i", 0.3967, 0, 0.9238], ["Si", "4i", 0.4486, 0, 0.7684]], "relaxed_in": "r²SCAN", "starting_structure": "a calculated one from the Alexandria database"}, "values": {"mean_charges_e": {"Ca": 1.35, "Cu": -0.44, "Si": -1.2}, "charges_of_unlike_sites_e": {"Si1": -0.85, "Si2": -1.33, "Si3": -1.42}, "mean_basin_volumes_Å3": {"Ca": 14.3, "Cu": 18.8, "Si": 29.3}}, "ground_state": {"method": "r²SCAN", "program": "our DFT code", "energy_above_hull_meV_per_atom": 5, "magnetic_order": "none"}, "run_times": {"this_property": ["Our DFT code, r²SCAN single point with Bader charges (14 atoms, 288 k-points): 26 s on 16 vCPUs (AMD EPYC)."]}}